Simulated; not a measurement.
{"formula": "Li2ReCl6", "space_group": "R-3", "property": "one free layer's structure and bands, and the energy to peel it off the crystal", "method": {"name": "r²SCAN+rVV10, with HSE06 for the gap that is marked so", "program": "dft", "known_error": "Layers with moments or a Hubbard U are all but untested against measurement, and in our tests of r²SCAN+rVV10 on others its exfoliation energies lay within the wide scatter of measurements for three crystals and 35% under the one measurement for a fourth, the gaps of 11 monolayers were on average a fifth narrower than tunnelling spectra give on a substrate (which itself narrows them), and the ionisation energies of three dichalcogenides were within 0.15 eV of the usual values on a substrate, so that with the narrow gaps their affinities came out 0.4 to 0.6 eV too large, while wide-gap BN's ionisation energy was 1.5 eV too small. Those tests were all without HSE06."}, "notes": ["The gap is called direct or indirect in the zone of the layer's magnetic cell.", "X lies along the layer's a, and Y along its b.", "The layer's other figures leave out spin–orbit coupling.", "The free layer keeps the order of spins that it has within the crystal, and no other was tried.", "The shortest contact between the crystal's layers is Cl–Cl.", "The layer was relaxed with about 14 Å of vacuum between its images, keeping its symmetry, and wasn't tested for distortions or unstable vibrations. Its cell is converged to about 0.3% by its stress, with any steps made between relaxations in fixed cells.", "The space group and the ground state are the bulk crystal's, as are the sizes of the errors in the later notes, though their warnings about the method hold for the layer too.", "The remaining notes are on the crystal's structure and ground state.", "Without a U, the gap in r²SCAN+rVV10 of a compound with moments on an open d shell can be several times too narrow.", "With spin–orbit coupling a gap in r²SCAN+rVV10 is usually too narrow, so it needn't be nearer the real one than the gap without.", "The magnetic orders were compared without spin–orbit coupling, which is strong on Re, and can change which is lowest.", "r²SCAN+rVV10 can choose the wrong magnetic order, or give one to a crystal that really has none."], "caution": "Some of these results are doubtful; see the notes after them.", "structure": {"free_layer": {"layer_group_in_its_standard_setting": "p-31m", "cell": {"a": 6.192, "b": 10.725, "gamma": 90.0}, "columns": ["element", "x", "y", "height_Å", "moment_within_its_sphere_μB"], "atoms": [["Li", 0.0, 0.3335, 0.0, 0.0], ["Li", 0.0, 0.6665, 0.0, 0.0], ["Li", 0.5, 0.1665, 0.0, 0.0], ["Li", 0.5, 0.8335, 0.0, 0.0], ["Re", 0.0, 0.0, 0.0, -1.84], ["Re", 0.5, 0.5, 0.0, 1.84], ["Cl", 0.1873, 0.5, -1.362, 0.05], ["Cl", 0.6873, 0.0, -1.362, -0.05], ["Cl", 0.1564, 0.1565, -1.36, -0.05], ["Cl", 0.1564, 0.8436, -1.36, -0.05], ["Cl", 0.6564, 0.3436, -1.36, 0.05], ["Cl", 0.6564, 0.6564, -1.36, 0.05], ["Cl", 0.3436, 0.3436, 1.36, 0.05], ["Cl", 0.3436, 0.6564, 1.36, 0.05], ["Cl", 0.8436, 0.1565, 1.36, -0.05], ["Cl", 0.8436, 0.8436, 1.36, -0.05], ["Cl", 0.3127, 0.0, 1.362, -0.05], ["Cl", 0.8127, 0.5, 1.362, 0.05]], "relaxed_in": "r²SCAN+rVV10"}, "bulk_crystal": {"cell": {"a": 6.192, "c": 17.248}, "sites": [["Li", "6c", 0, 0, 0.3322], ["Re", "3a", 0, 0, 0], ["Cl", "18f", 0.003, 0.3147, 0.0787]], "relaxed_in": "r²SCAN+rVV10", "starting_structure": "a calculated one, made by putting other elements into a structure from the Materials Project or the Crystallography Open Database and relaxing it with the learned potential PET-OMat"}}, "values": {"exfoliation_energy_meV_per_Å2": 12.2, "exfoliation_energy_meV_per_atom": 45, "layer_band_gap_eV": 2.05, "layer_gap_is_direct": null, "layer_least_direct_gap_eV": 2.05, "layer_least_direct_gap_at": "S", "layer_band_gap_hse06_eV": 3.14, "layer_band_gap_with_spin_orbit_eV": 1.82, "layer_ionisation_energy_eV": 7.06, "layer_electron_affinity_eV": 5.01, "layer_magnetic_order": "antiferromagnetic", "layer_thickness_between_outermost_nuclei_Å": 2.72, "layer_strain_when_freed_percent": 0.0, "layer_spacing_in_the_crystal_Å": 5.75, "shortest_contact_between_layers_Å": 3.62}, "ground_state": {"method": "r²SCAN+rVV10", "program": "dft", "energy_above_hull_meV_per_atom": 0, "magnetic_order": "antiferromagnetic"}, "notes_on_the_results": {"notes": ["The layer's gap comes out indirect, with its valence top at X and its conduction bottom at S, but by under 0.1 eV, too little for the method to settle.", "In HSE06, by the DFT code, at the same positions and without spin–orbit coupling, the layer's gap is 3.14 eV. The crystal's gap in HSE06 is 3.00 eV.", "In the DFT code's r²SCAN+rVV10, the layer's gap is 1.82 eV with spin–orbit coupling and 2.05 eV without. The run with the coupling was started with the spins along the layer's normal.", "The cell given is the layer's magnetic one, with 2 times the area of its chemical cell."]}, "run_times": {"this_property": ["r²SCAN+rVV10 single point, 10 runs (18 atoms, spin-polarised): from 6 s (60 k-points) to 40 s (12 k-points, cell with vacuum) on 16 vCPUs, summing to 2.0 min.", "r²SCAN+rVV10 relaxation in a fixed cell, 4 runs (18 atoms, 12 k-points, spin-polarised, cell with vacuum, 4 steps): 15 to 27 s each on 16 vCPUs, summing to 80 s.", "r²SCAN+rVV10 single point with band energies, 5 runs (18 atoms, spin-polarised, cell with vacuum): from 21 s (6 k-points, bands at 14 k-points) to 35 s (12 k-points, bands at 40 k-points) on 16 vCPUs (AMD EPYC), summing to 2.4 min.", "HSE06 single point with band energies (18 atoms, 6 k-points, bands at 6 k-points, spin-polarised, cell with vacuum): 1.8 min on 32 vCPUs (Intel Xeon).", "HSE06 single point with band energies (18 atoms, 18 k-points, bands at 7 k-points, spin-polarised): 39 s on 16 vCPUs (AMD EPYC).", "r²SCAN+rVV10+SOC single point with band energies, 2 runs (18 atoms, 6 k-points, cell with vacuum): 27 s (bands at 14 k-points) and 28 s (with a search for the band edges over many further k-points) on 16 vCPUs (AMD EPYC).", "Together these used 2.9 vCPU-hours."]}}